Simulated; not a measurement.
{"formula": "Cr2MnSnN", "space_group": "P4/mmm", "property": "altermagnetism and spin splitting", "method": {"name": "r²SCAN", "program": "dft", "known_error": "Its classing of a given order agreed with a second analysis for all 137 antiferromagnets in our tests, so it is as sure as the calculated order and structure."}, "notes": ["The values leave out spin–orbit coupling.", "The remaining notes are on the crystal's structure and ground state.", "r²SCAN can give a metal moments that are too large, or that the real one lacks, and can choose the wrong order.", "r²SCAN's large moments on Cr made several metals' volumes over 5% too large in our tests.", "r²SCAN puts the magnetic metals Cr, Fe and Co too low in energy beside many of their compounds, so this crystal's energy above the hull may be too high."], "caution": "The crystal's structure or ground state is in some doubt; see the notes after the results.", "structure": {"cell": {"a": 4.135, "c": 4.065}, "sites": [["Cr", "2e", 0, 0.5, 0.5], ["Mn", "1a", 0, 0, 0], ["Sn", "1c", 0.5, 0.5, 0], ["N", "1b", 0, 0, 0.5]], "relaxed_in": "r²SCAN", "starting_structure": "a calculated one from the Alexandria database"}, "values": {"is_altermagnet": false, "largest_spin_moment_within_a_sphere_μB": 3.35}, "ground_state": {"method": "r²SCAN", "program": "dft", "energy_above_hull_meV_per_atom": 84, "magnetic_order": "antiferromagnetic"}, "notes_on_the_results": {"notes": ["In the calculated order, spins are opposed in 3/4 of the Cr–Mn pairs at 2.90 Å and in half of the Cr–Cr pairs at 2.92 Å. The real crystal's pattern can be another.", "It isn't an altermagnet, since a translation takes one spin's atoms to the other's, which makes the two spins' bands the same at every k-point. None of the orders that were searched is one.", "The remaining notes are on the crystal's structure and ground state.", "In its magnetic order, a distortion strains the crystal by up to 0.5% and shifts atoms by up to 0.10 Å, which is averaged out in the structure that is given."]}}